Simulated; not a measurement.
{"formula": "V4Mo3Pd", "space_group": "P4/mmm", "property": "electric field gradients and quadrupole couplings", "method": {"name": "r²SCAN", "program": "our DFT code", "known_error": "In our tests on 74 crystals, 83 quadrupole couplings of various elements lay typically 10% from the measured ones, and within 25% four times in five, though small ones can be far off."}, "notes": ["The gradients are for atoms at rest. Vzz is the tensor's principal value of largest size. A coupling is the size of eQVzz/h, for the isotope's tabulated quadrupole moment Q (Stone, IAEA, INDC(NDS)-0833, 2021). A site's number counts its element's sites in the structure's order.", "The gradient at Pd is what is left of large parts that cancel. In our repeats of gradients over 0.3 × 10²¹ V/m² that passed our other checks, our DFT code's and VASP's sizes differed by over a quarter at 3 of 36 sites of Pd and 12 of 55 of Pt."], "caution": "Some of these results are doubtful; see the notes after them.", "structure": {"cell": {"a": 4.318, "c": 6.105}, "sites": [["V", "4i", 0, 0.5, 0.242], ["Mo", "1a", 0, 0, 0], ["Mo", "1b", 0, 0, 0.5], ["Mo", "1c", 0.5, 0.5, 0], ["Pd", "1d", 0.5, 0.5, 0.5]], "relaxed_in": "r²SCAN", "starting_structure": "a calculated one from the Alexandria database"}, "values": {"sites": {"V": {"Vzz_1e21_V_per_m2": -1.34, "asymmetry": 0.91, "Vzz_axis": "at right angles to c", "isotope": "51V", "quadrupole_coupling_size_MHz": 1.68, "highest_NQR_line_MHz": 0.328}, "Mo1": {"Vzz_1e21_V_per_m2": -0.84, "asymmetry": 0.0, "isotope": "95Mo", "quadrupole_coupling_size_MHz": 0.447, "highest_NQR_line_MHz": 0.134}, "Mo2": {"Vzz_1e21_V_per_m2": -11.9, "asymmetry": 0.0, "isotope": "95Mo", "quadrupole_coupling_size_MHz": 6.34, "highest_NQR_line_MHz": 1.9}, "Mo3": {"Vzz_1e21_V_per_m2": 10.8, "asymmetry": 0.0, "isotope": "95Mo", "quadrupole_coupling_size_MHz": 5.77, "highest_NQR_line_MHz": 1.73}, "Pd": {"Vzz_1e21_V_per_m2": -0.37, "asymmetry": 0.0, "isotope": "105Pd", "quadrupole_coupling_size_MHz": 5.89, "highest_NQR_line_MHz": 1.77}}}, "ground_state": {"method": "r²SCAN", "program": "our DFT code", "energy_above_hull_meV_per_atom": 38, "magnetic_order": "none"}, "notes_on_the_results": {"notes": ["By Löwdin's projections, V's d orbitals hold 3.87 electrons, and dxy + dx²−y² − (dxz + dyz)/2 − dz² is −0.11, with z along the axis of Vzz. These counts move charge from anions to cations, so they compare only between sites with like neighbours, and to about 0.03 electron. A positive imbalance makes Vzz more positive, but uneven p orbitals, which aren't counted, often outweigh it.", "At Mo1, Mo2, Mo3 and Pd, a coarser mesh of k-points may change the gradient by up to a quarter, or by 0.04 × 10²¹ V/m² where it is small.", "Where the asymmetry is near 1, Vzz's sign and axis say little."]}, "run_times": {"this_property": ["Our DFT code, r²SCAN single point with electric field gradients (8 atoms, 3,528 k-points): 16 s on 16 vCPUs (AMD EPYC).", "Our DFT code, r²SCAN single point with electric field gradients (8 atoms, 1,694 k-points): 29 s on 4 vCPUs (AMD EPYC).", "Our DFT code, r²SCAN single point (8 atoms, 768 k-points): 20 s on 4 vCPUs (AMD EPYC).", "Together these used 7.5 vCPU-minutes."]}}